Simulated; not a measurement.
{"formula": "CsTi2Cl7", "space_group": "P2/c", "property": "infrared spectrum", "method": {"name": "r²SCAN+U+rVV10 (U = 1.4 eV on Ti), from the harmonic vibrations at Γ and the Born charges, with those charges from Berry phases, and with the electronic permittivity in HSE06", "program": "dft", "known_error": "In our tests of r²SCAN on 200 measured infrared and Raman lines of 41 crystals, half of the frequencies were within 1.6% and nine in ten within 7%, soft ones worst, but no intensity was compared with a measurement; none of those tests was on a magnet."}, "notes": ["In our tests HSE06's electronic permittivity was 5% below the measured one in MnO, and 7 to 25% below PBEsol+U's in four oxides.", "By symmetry, the optical modes are 14Ag + 16Bg, seen in Raman spectra alone; and 13Au + 14Bu, seen in infrared spectra alone.", "Only a few kinds of bond are examined in naming a mode's motion, so it may also stretch others.", "The lines are at their harmonic, transverse frequencies. Stability away from Γ wasn't calculated. Intensities are areas, averaged over directions and for a mole of the formula as it's written. A relative one has the largest as 100, and is null where symmetry forbids the line. Brackets give the direction of the field that is absorbed. Only the main shares of the kinetic energy are given.", "The remaining notes are on the crystal's structure and ground state.", "In our tests on five chlorides and bromides, the gap in r²SCAN with a U was up to 1.5 eV too narrow.", "r²SCAN+U+rVV10 can choose the wrong magnetic order, or give one to a crystal that really has none.", "A U can give moments to a compound with one d electron that really has none, as it does the metal SrVO₃, and VO₂, whose ions really pair."], "values": {"infrared_active_lines": 27, "strongest_line_cm-1": 369, "its_intensity_km_per_mol": 711, "total_intensity_km_per_mol": 2251, "highest_polar_longitudinal_frequency_cm-1": 427, "lines": [{"frequency_cm-1": 45, "symmetry": "Ag", "relative_intensity": null, "raman_active": true, "kinetic_energy": "Cs 90%"}, {"frequency_cm-1": 46, "symmetry": "Bg", "relative_intensity": null, "raman_active": true, "kinetic_energy": "Cs 64%, Cl 34%"}, {"frequency_cm-1": 49, "symmetry": "Bu (⊥ b)", "relative_intensity": 2, "raman_active": false, "kinetic_energy": "Cl 57%, Cs 26%, Ti 17%"}, {"frequency_cm-1": 50, "symmetry": "Au (∥ b)", "relative_intensity": 0, "raman_active": false, "kinetic_energy": "Cl 56%, Cs 26%, Ti 17%"}, {"frequency_cm-1": 53, "symmetry": "Bg", "relative_intensity": null, "raman_active": true, "kinetic_energy": "Cs 91%"}, {"frequency_cm-1": 58, "symmetry": "Bu (⊥ b)", "relative_intensity": 2, "raman_active": false, "kinetic_energy": "Cs 54%, Cl 33%"}, {"frequency_cm-1": 63, "symmetry": "Bg", "relative_intensity": null, "raman_active": true, "kinetic_energy": "Cl 54%, Cs 41%"}, {"frequency_cm-1": 65, "symmetry": "Bu (⊥ b)", "relative_intensity": 3, "raman_active": false, "kinetic_energy": "Cs 55%, Cl 35%"}, {"frequency_cm-1": 67, "symmetry": "Au (∥ b)", "relative_intensity": 2, "raman_active": false, "kinetic_energy": "Cs 42%, Cl 40%, Ti 18%"}, {"frequency_cm-1": 81, "symmetry": "Bu (⊥ b)", "relative_intensity": 0, "raman_active": false, "kinetic_energy": "Cl 88%"}, {"frequency_cm-1": 83, "symmetry": "Ag", "relative_intensity": null, "raman_active": true, "kinetic_energy": "Cl 94%"}, {"frequency_cm-1": 84, "symmetry": "Au (∥ b)", "relative_intensity": 0, "raman_active": false, "kinetic_energy": "Cl 86%"}, {"frequency_cm-1": 101, "symmetry": "Bg", "relative_intensity": null, "raman_active": true, "kinetic_energy": "Cl 97%"}, {"frequency_cm-1": 107, "symmetry": "Bg", "relative_intensity": null, "raman_active": true, "kinetic_energy": "Cl 80%, Ti 19%"}, {"frequency_cm-1": 110, "symmetry": "Ag", "relative_intensity": null, "raman_active": true, "kinetic_energy": "Cl 87%"}, {"frequency_cm-1": 113, "symmetry": "Ag", "relative_intensity": null, "raman_active": true, "kinetic_energy": "Cl 93%"}, {"frequency_cm-1": 114, "symmetry": "Au (∥ b)", "relative_intensity": 0, "raman_active": false, "kinetic_energy": "Cl 85%"}, {"frequency_cm-1": 114, "symmetry": "Bg", "relative_intensity": null, "raman_active": true, "kinetic_energy": "Cl 92%"}, {"frequency_cm-1": 118, "symmetry": "Bu (⊥ b)", "relative_intensity": 1, "raman_active": false, "kinetic_energy": "Cl 90%"}, {"frequency_cm-1": 120, "symmetry": "Au (∥ b)", "relative_intensity": 5, "raman_active": false, "kinetic_energy": "Cl 87%"}, {"frequency_cm-1": 132, "symmetry": "Ag", "relative_intensity": null, "raman_active": true, "kinetic_energy": "Cl 62%, Ti 38%"}, {"frequency_cm-1": 137, "symmetry": "Bg", "relative_intensity": null, "raman_active": true, "kinetic_energy": "Cl 57%, Ti 42%"}, {"frequency_cm-1": 143, "symmetry": "Ag", "relative_intensity": null, "raman_active": true, "kinetic_energy": "Cl 93%"}, {"frequency_cm-1": 143, "symmetry": "Bg", "relative_intensity": null, "raman_active": true, "kinetic_energy": "Cl 77%, Ti 23%"}, {"frequency_cm-1": 144, "symmetry": "Au (∥ b)", "relative_intensity": 2, "raman_active": false, "kinetic_energy": "Cl 92%"}, {"frequency_cm-1": 149, "symmetry": "Bu (⊥ b)", "relative_intensity": 3, "raman_active": false, "kinetic_energy": "Cl 84%, Ti 16%"}, {"frequency_cm-1": 151, "symmetry": "Bu (⊥ b)", "relative_intensity": 7, "raman_active": false, "kinetic_energy": "Cl 76%, Ti 24%"}, {"frequency_cm-1": 152, "symmetry": "Ag", "relative_intensity": null, "raman_active": true, "kinetic_energy": "Cl 82%, Ti 18%"}, {"frequency_cm-1": 155, "symmetry": "Au (∥ b)", "relative_intensity": 4, "raman_active": false, "kinetic_energy": "Cl 91%"}, {"frequency_cm-1": 157, "symmetry": "Bu (⊥ b)", "relative_intensity": 0, "raman_active": false, "kinetic_energy": "Cl 99%"}, {"frequency_cm-1": 164, "symmetry": "Bg", "relative_intensity": null, "raman_active": true, "kinetic_energy": "Cl 90%"}, {"frequency_cm-1": 175, "symmetry": "Ag", "relative_intensity": null, "raman_active": true, "kinetic_energy": "Cl 52%, Ti 48%"}, {"frequency_cm-1": 182, "symmetry": "Bg", "relative_intensity": null, "raman_active": true, "kinetic_energy": "Cl 57%, Ti 43%"}, {"frequency_cm-1": 208, "symmetry": "Au (∥ b)", "relative_intensity": 0, "raman_active": false, "kinetic_energy": "Cl 97%"}, {"frequency_cm-1": 211, "symmetry": "Ag", "relative_intensity": null, "raman_active": true, "kinetic_energy": "Cl 96%"}, {"frequency_cm-1": 213, "symmetry": "Bg", "relative_intensity": null, "raman_active": true, "kinetic_energy": "Cl 99%", "motion": "stretches Ti–Cl"}, {"frequency_cm-1": 215, "symmetry": "Ag", "relative_intensity": null, "raman_active": true, "kinetic_energy": "Cl 91%", "motion": "stretches Ti–Cl"}, {"frequency_cm-1": 216, "symmetry": "Bu (⊥ b)", "relative_intensity": 3, "raman_active": false, "kinetic_energy": "Cl 93%", "motion": "stretches Ti–Cl"}, {"frequency_cm-1": 221, "symmetry": "Au (∥ b)", "relative_intensity": 2, "raman_active": false, "kinetic_energy": "Cl 94%", "motion": "stretches Ti–Cl"}, {"frequency_cm-1": 226, "symmetry": "Bg", "relative_intensity": null, "raman_active": true, "kinetic_energy": "Cl 95%", "motion": "stretches Ti–Cl"}, {"frequency_cm-1": 226, "symmetry": "Bu (⊥ b)", "relative_intensity": 0, "raman_active": false, "kinetic_energy": "Cl 92%", "motion": "stretches Ti–Cl"}, {"frequency_cm-1": 253, "symmetry": "Au (∥ b)", "relative_intensity": 51, "raman_active": false, "kinetic_energy": "Cl 67%, Ti 33%", "motion": "stretches Ti–Cl"}, {"frequency_cm-1": 258, "symmetry": "Ag", "relative_intensity": null, "raman_active": true, "kinetic_energy": "Cl 76%, Ti 24%", "motion": "stretches Ti–Cl"}, {"frequency_cm-1": 267, "symmetry": "Bg", "relative_intensity": null, "raman_active": true, "kinetic_energy": "Cl 82%, Ti 18%", "motion": "stretches Ti–Cl"}, {"frequency_cm-1": 271, "symmetry": "Bu (⊥ b)", "relative_intensity": 48, "raman_active": false, "kinetic_energy": "Cl 58%, Ti 42%", "motion": "stretches Ti–Cl"}, {"frequency_cm-1": 274, "symmetry": "Ag", "relative_intensity": null, "raman_active": true, "kinetic_energy": "Cl 67%, Ti 33%", "motion": "stretches Ti–Cl"}, {"frequency_cm-1": 280, "symmetry": "Bu (⊥ b)", "relative_intensity": 9, "raman_active": false, "kinetic_energy": "Cl 85%", "motion": "stretches Ti–Cl"}, {"frequency_cm-1": 286, "symmetry": "Bg", "relative_intensity": null, "raman_active": true, "kinetic_energy": "Cl 75%, Ti 25%", "motion": "stretches Ti–Cl"}, {"frequency_cm-1": 303, "symmetry": "Au (∥ b)", "relative_intensity": 33, "raman_active": false, "kinetic_energy": "Cl 65%, Ti 35%", "motion": "stretches Ti–Cl"}, {"frequency_cm-1": 313, "symmetry": "Bg", "relative_intensity": null, "raman_active": true, "kinetic_energy": "Ti 51%, Cl 49%", "motion": "stretches Ti–Cl"}, {"frequency_cm-1": 316, "symmetry": "Bu (⊥ b)", "relative_intensity": 26, "raman_active": false, "kinetic_energy": "Cl 57%, Ti 43%", "motion": "stretches Ti–Cl"}, {"frequency_cm-1": 319, "symmetry": "Ag", "relative_intensity": null, "raman_active": true, "kinetic_energy": "Ti 57%, Cl 43%", "motion": "stretches Ti–Cl"}, {"frequency_cm-1": 339, "symmetry": "Au (∥ b)", "relative_intensity": 5, "raman_active": false, "kinetic_energy": "Ti 62%, Cl 38%", "motion": "stretches Ti–Cl"}, {"frequency_cm-1": 369, "symmetry": "Bu (⊥ b)", "relative_intensity": 100, "raman_active": false, "kinetic_energy": "Ti 52%, Cl 48%", "motion": "stretches Ti–Cl"}, {"frequency_cm-1": 376, "symmetry": "Bg", "relative_intensity": null, "raman_active": true, "kinetic_energy": "Cl 55%, Ti 45%", "motion": "stretches Ti–Cl"}, {"frequency_cm-1": 383, "symmetry": "Au (∥ b)", "relative_intensity": 8, "raman_active": false, "kinetic_energy": "Cl 50%, Ti 50%", "motion": "stretches Ti–Cl"}, {"frequency_cm-1": 383, "symmetry": "Ag", "relative_intensity": null, "raman_active": true, "kinetic_energy": "Cl 56%, Ti 44%", "motion": "stretches Ti–Cl"}]}, "structure": {"cell": {"a": 6.916, "b": 6.232, "c": 12.014, "beta": 92.28}, "sites": [["Cs", "2e", 0, 0.1239, 0.25], ["Ti", "4g", 0.4281, 0.2593, 0.5683], ["Cl", "2f", 0.5, 0.9217, 0.25], ["Cl", "4g", 0.1356, 0.377, 0.6237], ["Cl", "4g", 0.2746, 0.0821, 0.9972], ["Cl", "4g", 0.383, 0.4245, 0.3822]], "relaxed_in": "r²SCAN+U+rVV10 (U = 1.4 eV on Ti)", "starting_structure": "a measured one from the Crystallography Open Database"}, "ground_state": {"method": "r²SCAN+U+rVV10", "program": "dft", "energy_above_hull_meV_per_atom": 0, "magnetic_order": "antiferromagnetic", "kind_of_order_is_decided_in_this_method": false}, "notes_on_the_results": {"notes": ["The Born charges, as means over directions and each element's atoms, are 1.43 for Cs, 3.19 for Ti and −1.11 for Cl. A line's dipole needn't follow from the mean Born charges, since their principal values run from 2.48 to 3.77 for Ti and from −2.18 to −0.43 for Cl."]}, "run_times": {"this_property": ["r²SCAN+U+rVV10 finite-difference Γ-point phonons with their ground state (40 atoms, 18 k-points, spin-polarised): 22 min on 16 vCPUs (Intel Xeon).", "r²SCAN+U+rVV10 single point with Berry-phase polarisation, 31 runs (40 atoms, 48 k-points, spin-polarised): 38 s to 4.7 min each on 16 vCPUs, summing to 84 min.", "HSE06 single point (40 atoms, 4 k-points, spin-polarised): 14 min on 16 vCPUs (Intel Xeon).", "HSE06 DFPT permittivity and Born charges with their ground state (40 atoms, 4 k-points, spin-polarised): 2.5 h on 32 vCPUs (Intel Xeon).", "Together these used 112 vCPU-hours."]}}